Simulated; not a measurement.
{"series": "on α-cristobalite SiO₂(101) with 4.9 single silanols per nm²: SiMe₃(NMe₂) binds at O–H and loses L as HL", "what_changes": "which ligand L reacts", "about": "These values are gathered from the members' own records, and the series may have further members that aren't given here. A pair of members is compared in the methods that have both. The methods disagree on it if two put it in opposite orders, each by more than any stated margin, and it's otherwise too close to tell if one is within that margin. Signs are counted likewise. A percentage is null where the mean size is within the margin. Agreement between methods doesn't show that they're right.", "quantities": [{"quantity": "the barrier from the lowest earlier minimum on the surface to the saddle, in eV", "methods_and_checks": ["Plane-wave PAW DFT on slabs in the DFT code, with no zero-point terms. A learned potential proposed the structures, r²SCAN+rVV10 converged them, and any other method is a single point on those. This sort of step missed our check against measurements. Against 4 measured apparent activation energies, of silanes with silica's OH and of water with Al–CH₃, with zero-point terms added, r²SCAN+rVV10 was off by 0.27 eV on average (31% of their mean size), and too low in 2. On the same structures the error was 0.26 eV (30%) in HSE06-D3(BJ), 0.28 eV (33%) in rev-vdW-DF2, 0.48 eV (56%) in RPBE. Of 5 differences over 0.3 eV between those cases, r²SCAN+rVV10 had the right sign in 3, and was off by 0.45 eV (55%) on average. One reference was measured in supercritical CO₂, and one is our slope through two measured rates. No barrier of a metal precursor, or on a nitride, was checked. As a rough test of energies, one molecule's ligand exchanges in r²SCAN+rVV10 released this share of a whole cycle's measured heat, which includes the film's condensation: 72% for Al₂O₃. RPBE has no dispersion term, so can put a state that dispersion binds, as it does a large adsorbed molecule, far too high. The methods' agreement is therefore also counted without it. A value “on a cluster” is a hybrid's on the slab, corrected to the named method on a cluster that is cut from it, and so isn't independent of that hybrid's."], "members": [{"member": "Me", "note": "Its own record lists a doubt.", "r²SCAN+rVV10": 2.04, "CCSD(T) on a cluster": 2.17, "HSE06-D3(BJ)": 2.13, "rev-vdW-DF2": 1.94, "RPBE": 1.99, "ωB97M-V": 2.06}, {"member": "NMe₂", "r²SCAN+rVV10": 0.62, "CCSD(T) on a cluster": 0.56, "HSE06-D3(BJ)": 0.65, "rev-vdW-DF2": 0.71, "RPBE": 0.86, "ωB97M-V": 0.56}], "agreement": {"margin": 0.03, "all methods but CCSD(T) on a cluster and RPBE": {"on_each_member's_sign": {"agree": 2, "disagree": 0}, "on_each_pair's_order": {"agree": 1, "disagree": 0}}, "all methods": {"on_each_member's_sign": {"agree": 2, "disagree": 0}, "on_each_pair's_order": {"agree": 1, "disagree": 0}}, "HSE06-D3(BJ) against r²SCAN+rVV10": {"on_each_member's_sign": {"agree": 2, "disagree": 0}, "on_each_pair's_order": {"agree": 1, "disagree": 0}, "mean_difference": 0.06, "mean_absolute_difference_as_percent_of_the_mean_size": 4.5, "mean_absolute_difference_in_changes_between_members_as_percent_of_their_mean_size": 4.2}, "rev-vdW-DF2 against r²SCAN+rVV10": {"on_each_member's_sign": {"agree": 2, "disagree": 0}, "on_each_pair's_order": {"agree": 1, "disagree": 0}, "mean_difference": -0.005, "mean_absolute_difference_as_percent_of_the_mean_size": 7.1, "mean_absolute_difference_in_changes_between_members_as_percent_of_their_mean_size": 13.4}, "ωB97M-V against r²SCAN+rVV10": {"on_each_member's_sign": {"agree": 2, "disagree": 0}, "on_each_pair's_order": {"agree": 1, "disagree": 0}, "mean_difference": -0.02, "mean_absolute_difference_as_percent_of_the_mean_size": 3.0, "mean_absolute_difference_in_changes_between_members_as_percent_of_their_mean_size": 5.6}, "CCSD(T) on a cluster against r²SCAN+rVV10": {"on_each_member's_sign": {"agree": 2, "disagree": 0}, "on_each_pair's_order": {"agree": 1, "disagree": 0}, "mean_difference": 0.035, "mean_absolute_difference_as_percent_of_the_mean_size": 7.1, "mean_absolute_difference_in_changes_between_members_as_percent_of_their_mean_size": 13.4}, "RPBE against r²SCAN+rVV10": {"on_each_member's_sign": {"agree": 2, "disagree": 0}, "on_each_pair's_order": {"agree": 1, "disagree": 0}, "mean_difference": 0.095, "mean_absolute_difference_as_percent_of_the_mean_size": 10.9, "mean_absolute_difference_in_changes_between_members_as_percent_of_their_mean_size": 20.4}}}, {"quantity": "the largest rise on the whole way from the reactants to the products, any desorption included, in eV", "methods_and_checks": ["Plane-wave PAW DFT on slabs in the DFT code, with no zero-point terms. A learned potential proposed the structures, r²SCAN+rVV10 converged them, and any other method is a single point on those. This sort of step missed our check against measurements. Against 4 measured apparent activation energies, of silanes with silica's OH and of water with Al–CH₃, with zero-point terms added, r²SCAN+rVV10 was off by 0.27 eV on average (31% of their mean size), and too low in 2. On the same structures the error was 0.26 eV (30%) in HSE06-D3(BJ), 0.28 eV (33%) in rev-vdW-DF2, 0.48 eV (56%) in RPBE. Of 5 differences over 0.3 eV between those cases, r²SCAN+rVV10 had the right sign in 3, and was off by 0.45 eV (55%) on average. One reference was measured in supercritical CO₂, and one is our slope through two measured rates. No barrier of a metal precursor, or on a nitride, was checked. As a rough test of energies, one molecule's ligand exchanges in r²SCAN+rVV10 released this share of a whole cycle's measured heat, which includes the film's condensation: 72% for Al₂O₃. RPBE has no dispersion term, so can put a state that dispersion binds, as it does a large adsorbed molecule, far too high. The methods' agreement is therefore also counted without it. A value “on a cluster” is a hybrid's on the slab, corrected to the named method on a cluster that is cut from it, and so isn't independent of that hybrid's."], "members": [{"member": "Me", "note": "Its own record lists a doubt.", "r²SCAN+rVV10": 2.04, "CCSD(T) on a cluster": 2.17, "HSE06-D3(BJ)": 2.13, "rev-vdW-DF2": 1.94, "RPBE": 1.99, "ωB97M-V": 2.06}, {"member": "NMe₂", "r²SCAN+rVV10": 0.8, "CCSD(T) on a cluster": 0.77, "HSE06-D3(BJ)": 0.82, "rev-vdW-DF2": 0.78, "RPBE": 0.86, "ωB97M-V": 0.76}], "agreement": {"margin": 0.03, "all methods but CCSD(T) on a cluster and RPBE": {"on_each_member's_sign": {"agree": 2, "disagree": 0}, "on_each_pair's_order": {"agree": 1, "disagree": 0}}, "all methods": {"on_each_member's_sign": {"agree": 2, "disagree": 0}, "on_each_pair's_order": {"agree": 1, "disagree": 0}}, "HSE06-D3(BJ) against r²SCAN+rVV10": {"on_each_member's_sign": {"agree": 2, "disagree": 0}, "on_each_pair's_order": {"agree": 1, "disagree": 0}, "mean_difference": 0.055, "mean_absolute_difference_as_percent_of_the_mean_size": 3.9, "mean_absolute_difference_in_changes_between_members_as_percent_of_their_mean_size": 5.6}, "rev-vdW-DF2 against r²SCAN+rVV10": {"on_each_member's_sign": {"agree": 2, "disagree": 0}, "on_each_pair's_order": {"agree": 1, "disagree": 0}, "mean_difference": -0.06, "mean_absolute_difference_as_percent_of_the_mean_size": 4.2, "mean_absolute_difference_in_changes_between_members_as_percent_of_their_mean_size": 6.5}, "ωB97M-V against r²SCAN+rVV10": {"on_each_member's_sign": {"agree": 2, "disagree": 0}, "on_each_pair's_order": {"agree": 1, "disagree": 0}, "mean_difference": -0.01, "mean_absolute_difference_as_percent_of_the_mean_size": 2.1, "mean_absolute_difference_in_changes_between_members_as_percent_of_their_mean_size": 4.8}, "CCSD(T) on a cluster against r²SCAN+rVV10": {"on_each_member's_sign": {"agree": 2, "disagree": 0}, "on_each_pair's_order": {"agree": 1, "disagree": 0}, "mean_difference": 0.05, "mean_absolute_difference_as_percent_of_the_mean_size": 5.6, "mean_absolute_difference_in_changes_between_members_as_percent_of_their_mean_size": 12.9}, "RPBE against r²SCAN+rVV10": {"on_each_member's_sign": {"agree": 2, "disagree": 0}, "on_each_pair's_order": {"agree": 1, "disagree": 0}, "mean_difference": 0.005, "mean_absolute_difference_as_percent_of_the_mean_size": 3.9, "mean_absolute_difference_in_changes_between_members_as_percent_of_their_mean_size": 8.9}}}, {"quantity": "the saddle's energy from the gas, in eV", "methods_and_checks": ["Plane-wave PAW DFT on slabs in the DFT code, with no zero-point terms. A learned potential proposed the structures, r²SCAN+rVV10 converged them, and any other method is a single point on those. This sort of step missed our check against measurements. Against 4 measured apparent activation energies, of silanes with silica's OH and of water with Al–CH₃, with zero-point terms added, r²SCAN+rVV10 was off by 0.27 eV on average (31% of their mean size), and too low in 2. On the same structures the error was 0.26 eV (30%) in HSE06-D3(BJ), 0.28 eV (33%) in rev-vdW-DF2, 0.48 eV (56%) in RPBE. Of 5 differences over 0.3 eV between those cases, r²SCAN+rVV10 had the right sign in 3, and was off by 0.45 eV (55%) on average. One reference was measured in supercritical CO₂, and one is our slope through two measured rates. No barrier of a metal precursor, or on a nitride, was checked. As a rough test of energies, one molecule's ligand exchanges in r²SCAN+rVV10 released this share of a whole cycle's measured heat, which includes the film's condensation: 72% for Al₂O₃. RPBE has no dispersion term, so can put a state that dispersion binds, as it does a large adsorbed molecule, far too high. The methods' agreement is therefore also counted without it. A value “on a cluster” is a hybrid's on the slab, corrected to the named method on a cluster that is cut from it, and so isn't independent of that hybrid's."], "members": [{"member": "Me", "note": "Its own record lists a doubt.", "r²SCAN+rVV10": 1.06, "CCSD(T) on a cluster": 1.23, "HSE06-D3(BJ)": 1.13, "rev-vdW-DF2": 1.02, "RPBE": 2.0, "ωB97M-V": 1.13}, {"member": "NMe₂", "r²SCAN+rVV10": -0.4, "CCSD(T) on a cluster": -0.42, "HSE06-D3(BJ)": -0.4, "rev-vdW-DF2": -0.26, "RPBE": 0.84, "ωB97M-V": -0.41}], "agreement": {"margin": 0.03, "all methods but CCSD(T) on a cluster and RPBE": {"on_each_member's_sign": {"agree": 2, "disagree": 0}, "on_each_pair's_order": {"agree": 1, "disagree": 0}}, "all methods": {"on_each_member's_sign": {"agree": 1, "disagree": 1}, "on_each_pair's_order": {"agree": 1, "disagree": 0}}, "HSE06-D3(BJ) against r²SCAN+rVV10": {"on_each_member's_sign": {"agree": 2, "disagree": 0}, "on_each_pair's_order": {"agree": 1, "disagree": 0}, "mean_difference": 0.035, "mean_absolute_difference_as_percent_of_the_mean_size": 4.8, "mean_absolute_difference_in_changes_between_members_as_percent_of_their_mean_size": 4.8}, "rev-vdW-DF2 against r²SCAN+rVV10": {"on_each_member's_sign": {"agree": 2, "disagree": 0}, "on_each_pair's_order": {"agree": 1, "disagree": 0}, "mean_difference": 0.05, "mean_absolute_difference_as_percent_of_the_mean_size": 12.3, "mean_absolute_difference_in_changes_between_members_as_percent_of_their_mean_size": 12.3}, "ωB97M-V against r²SCAN+rVV10": {"on_each_member's_sign": {"agree": 2, "disagree": 0}, "on_each_pair's_order": {"agree": 1, "disagree": 0}, "mean_difference": 0.03, "mean_absolute_difference_as_percent_of_the_mean_size": 5.5, "mean_absolute_difference_in_changes_between_members_as_percent_of_their_mean_size": 5.5}, "CCSD(T) on a cluster against r²SCAN+rVV10": {"on_each_member's_sign": {"agree": 2, "disagree": 0}, "on_each_pair's_order": {"agree": 1, "disagree": 0}, "mean_difference": 0.075, "mean_absolute_difference_as_percent_of_the_mean_size": 13.0, "mean_absolute_difference_in_changes_between_members_as_percent_of_their_mean_size": 13.0}, "RPBE against r²SCAN+rVV10": {"on_each_member's_sign": {"agree": 1, "disagree": 1}, "on_each_pair's_order": {"agree": 1, "disagree": 0}, "mean_difference": 1.09, "mean_absolute_difference_as_percent_of_the_mean_size": 149.3, "mean_absolute_difference_in_changes_between_members_as_percent_of_their_mean_size": 20.5}}}, {"quantity": "the adsorption energy, in eV", "methods_and_checks": ["Plane-wave PAW DFT on slabs in the DFT code, with no zero-point terms. A learned potential proposed the structures, r²SCAN+rVV10 converged them, and any other method is a single point on those. This sort of step missed our check against measurements. Against 4 measured apparent activation energies, of silanes with silica's OH and of water with Al–CH₃, with zero-point terms added, r²SCAN+rVV10 was off by 0.27 eV on average (31% of their mean size), and too low in 2. On the same structures the error was 0.26 eV (30%) in HSE06-D3(BJ), 0.28 eV (33%) in rev-vdW-DF2, 0.48 eV (56%) in RPBE. Of 5 differences over 0.3 eV between those cases, r²SCAN+rVV10 had the right sign in 3, and was off by 0.45 eV (55%) on average. One reference was measured in supercritical CO₂, and one is our slope through two measured rates. No barrier of a metal precursor, or on a nitride, was checked. As a rough test of energies, one molecule's ligand exchanges in r²SCAN+rVV10 released this share of a whole cycle's measured heat, which includes the film's condensation: 72% for Al₂O₃. RPBE has no dispersion term, so can put a state that dispersion binds, as it does a large adsorbed molecule, far too high. The methods' agreement is therefore also counted without it. A value “on a cluster” is a hybrid's on the slab, corrected to the named method on a cluster that is cut from it, and so isn't independent of that hybrid's."], "members": [{"member": "Me", "note": "Its own record lists a doubt.", "r²SCAN+rVV10": -0.98, "CCSD(T) on a cluster": -0.94, "HSE06-D3(BJ)": -1.01, "rev-vdW-DF2": -0.92, "RPBE": 0.02, "ωB97M-V": -0.93}, {"member": "NMe₂", "r²SCAN+rVV10": -1.02, "CCSD(T) on a cluster": -0.98, "HSE06-D3(BJ)": -1.05, "rev-vdW-DF2": -0.97, "RPBE": -0.02, "ωB97M-V": -0.98}], "agreement": {"margin": 0.03, "all methods but CCSD(T) on a cluster and RPBE": {"on_each_member's_sign": {"agree": 2, "disagree": 0}, "on_each_pair's_order": {"agree": 1, "disagree": 0}}, "all methods": {"on_each_member's_sign": {"agree": 0, "disagree": 0, "too_close_to_tell": 2}, "on_each_pair's_order": {"agree": 1, "disagree": 0}}, "HSE06-D3(BJ) against r²SCAN+rVV10": {"on_each_member's_sign": {"agree": 2, "disagree": 0}, "on_each_pair's_order": {"agree": 1, "disagree": 0}, "mean_difference": -0.03, "mean_absolute_difference_as_percent_of_the_mean_size": 3.0, "mean_absolute_difference_in_changes_between_members_as_percent_of_their_mean_size": 0.0}, "rev-vdW-DF2 against r²SCAN+rVV10": {"on_each_member's_sign": {"agree": 2, "disagree": 0}, "on_each_pair's_order": {"agree": 1, "disagree": 0}, "mean_difference": 0.055, "mean_absolute_difference_as_percent_of_the_mean_size": 5.5, "mean_absolute_difference_in_changes_between_members_as_percent_of_their_mean_size": 25.0}, "ωB97M-V against r²SCAN+rVV10": {"on_each_member's_sign": {"agree": 2, "disagree": 0}, "on_each_pair's_order": {"agree": 1, "disagree": 0}, "mean_difference": 0.045, "mean_absolute_difference_as_percent_of_the_mean_size": 4.5, "mean_absolute_difference_in_changes_between_members_as_percent_of_their_mean_size": 25.0}, "CCSD(T) on a cluster against r²SCAN+rVV10": {"on_each_member's_sign": {"agree": 2, "disagree": 0}, "on_each_pair's_order": {"agree": 1, "disagree": 0}, "mean_difference": 0.04, "mean_absolute_difference_as_percent_of_the_mean_size": 4.0, "mean_absolute_difference_in_changes_between_members_as_percent_of_their_mean_size": 0.0}, "RPBE against r²SCAN+rVV10": {"on_each_member's_sign": {"agree": 0, "disagree": 0, "too_close_to_tell": 2}, "on_each_pair's_order": {"agree": 1, "disagree": 0}, "mean_difference": 1.0, "mean_absolute_difference_as_percent_of_the_mean_size": 100.0, "mean_absolute_difference_in_changes_between_members_as_percent_of_their_mean_size": 0.0}}}, {"quantity": "the reaction energy, in eV", "methods_and_checks": ["Plane-wave PAW DFT on slabs in the DFT code, with no zero-point terms. A learned potential proposed the structures, r²SCAN+rVV10 converged them, and any other method is a single point on those. This sort of step missed our check against measurements. Against 4 measured apparent activation energies, of silanes with silica's OH and of water with Al–CH₃, with zero-point terms added, r²SCAN+rVV10 was off by 0.27 eV on average (31% of their mean size), and too low in 2. On the same structures the error was 0.26 eV (30%) in HSE06-D3(BJ), 0.28 eV (33%) in rev-vdW-DF2, 0.48 eV (56%) in RPBE. Of 5 differences over 0.3 eV between those cases, r²SCAN+rVV10 had the right sign in 3, and was off by 0.45 eV (55%) on average. One reference was measured in supercritical CO₂, and one is our slope through two measured rates. No barrier of a metal precursor, or on a nitride, was checked. As a rough test of energies, one molecule's ligand exchanges in r²SCAN+rVV10 released this share of a whole cycle's measured heat, which includes the film's condensation: 72% for Al₂O₃. RPBE has no dispersion term, so can put a state that dispersion binds, as it does a large adsorbed molecule, far too high. The methods' agreement is therefore also counted without it. A value “on a cluster” is a hybrid's on the slab, corrected to the named method on a cluster that is cut from it, and so isn't independent of that hybrid's."], "members": [{"member": "Me", "note": "Its own record lists a doubt.", "r²SCAN+rVV10": -2.06, "HSE06-D3(BJ)": -2.03, "rev-vdW-DF2": -1.95, "RPBE": -1.28, "ωB97M-V": -2.0}, {"member": "NMe₂", "r²SCAN+rVV10": -0.98, "CCSD(T) on a cluster": -1.01, "HSE06-D3(BJ)": -1.07, "rev-vdW-DF2": -0.89, "RPBE": -0.62, "ωB97M-V": -1.0}], "agreement": {"margin": 0.03, "all methods but RPBE and CCSD(T) on a cluster": {"on_each_member's_sign": {"agree": 2, "disagree": 0}, "on_each_pair's_order": {"agree": 1, "disagree": 0}}, "all methods": {"on_each_member's_sign": {"agree": 2, "disagree": 0}, "on_each_pair's_order": {"agree": 1, "disagree": 0}}, "HSE06-D3(BJ) against r²SCAN+rVV10": {"on_each_member's_sign": {"agree": 2, "disagree": 0}, "on_each_pair's_order": {"agree": 1, "disagree": 0}, "mean_difference": -0.03, "mean_absolute_difference_as_percent_of_the_mean_size": 3.9, "mean_absolute_difference_in_changes_between_members_as_percent_of_their_mean_size": 11.1}, "rev-vdW-DF2 against r²SCAN+rVV10": {"on_each_member's_sign": {"agree": 2, "disagree": 0}, "on_each_pair's_order": {"agree": 1, "disagree": 0}, "mean_difference": 0.1, "mean_absolute_difference_as_percent_of_the_mean_size": 6.6, "mean_absolute_difference_in_changes_between_members_as_percent_of_their_mean_size": 1.9}, "ωB97M-V against r²SCAN+rVV10": {"on_each_member's_sign": {"agree": 2, "disagree": 0}, "on_each_pair's_order": {"agree": 1, "disagree": 0}, "mean_difference": 0.02, "mean_absolute_difference_as_percent_of_the_mean_size": 2.6, "mean_absolute_difference_in_changes_between_members_as_percent_of_their_mean_size": 7.4}, "RPBE against r²SCAN+rVV10": {"on_each_member's_sign": {"agree": 2, "disagree": 0}, "on_each_pair's_order": {"agree": 1, "disagree": 0}, "mean_difference": 0.57, "mean_absolute_difference_as_percent_of_the_mean_size": 37.5, "mean_absolute_difference_in_changes_between_members_as_percent_of_their_mean_size": 38.9}}}]}